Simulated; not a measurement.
{"formula": "Sr5SnGe2", "space_group": "I4/mcm", "property": "Bader charges", "method": {"name": "r²SCAN, with Bader's analysis of the density", "program": "our DFT code", "known_error": "In our tests on over 100 crystals, our DFT code's and VASP's mean charges of an element differed by 0.01 e in the median, and by about 0.3 e at most, in perchlorates, where our DFT code's match a calculation with all the electrons."}, "notes": ["A Bader charge is not an oxidation state: in a salt it's usually smaller, and in an alloy it also counts how the atoms share the space.", "Our own script averages the atoms' charges, and gives any maximum of the density on a bond between two like atoms of a non-metal or metalloid to those atoms.", "Electrons between the atoms, as in an electride, count as an atom's unless the density has a maximum there.", "The values leave out spin–orbit coupling."], "caution": "The crystal's structure or ground state is in some doubt; see the notes after the results.", "values": {"mean_charges_e": {"Sr": 1.28, "Sn": -2.58, "Ge": -1.92}, "mean_basin_volumes_Å3": {"Sr": 23.7, "Sn": 71.6, "Ge": 42.8}}, "structure": {"cell": {"a": 8.287, "c": 16.063}, "sites": [["Sr", "4c", 0, 0, 0], ["Sr", "16l", 0.1784, 0.6784, 0.1354], ["Sn", "4a", 0, 0, 0.25], ["Ge", "8h", 0.387, 0.887, 0]], "relaxed_in": "r²SCAN", "starting_structure": "a calculated one from the Alexandria database"}, "ground_state": {"method": "r²SCAN", "program": "our DFT code", "energy_above_hull_meV_per_atom": 0, "magnetic_order": "none"}, "notes_on_the_results": {"notes": ["The remaining notes are on the crystal's structure and ground state.", "The ground state's bands, in r²SCAN, touch or overlap only slightly, and that functional can close a real gap."]}, "run_times": {"this_property": ["Our DFT code, r²SCAN single point with Bader charges (16 atoms, 200 k-points): 16 s on 16 vCPUs (AMD EPYC)."]}}